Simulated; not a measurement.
{"formula": "PtSn4", "space_group": "P4/nbm", "property": "plasma frequency and Fermi velocity", "method": {"name": "r²SCAN", "program": "The DFT code and BoltzTraP2 26.3.1", "known_error": "In our tests on 28 metals, its plasma frequencies missed the measured ones by 13% in the median and were mostly too high, most of all in the magnets Fe and FeSn, at 1.7 and 2.6 times the measured."}, "notes": ["BoltzTraP2 interpolated the bands from 1397 irreducible k-points. The sums over the Fermi surface are at 300 K, without spin–orbit coupling. The plasma frequency is Drude's, unscreened. All electrons are taken to have one mean free path λ, which isn't calculated. Correlations that make electrons heavier are left out.", "The remaining notes are on the crystal's structure and ground state.", "r²SCAN puts grey tin, the reference for Sn, about 0.1 eV per atom too far below white tin, the metal (against the real difference in Mehl et al., arXiv:2010.07168). So a metal's formation energy can be about 0.1 eV too high for each Sn atom, as our fit to measured intermetallics also finds, with a wide scatter. That changes its energy above the hull only where elemental Sn is a competing phase."], "values": {"plasma_frequency_eV": 4.98, "rms_fermi_velocity_1e5_m_per_s": 7.16, "resistivity_times_mean_free_path_1e-16_ohm_m2": 15.3, "lowest_plasma_frequency_eV": 4.88, "highest_plasma_frequency_eV": 5.17, "resistivity_times_mean_free_path_along_best_axis_1e-16_ohm_m2": 14.5, "resistivity_times_mean_free_path_along_worst_axis_1e-16_ohm_m2": 15.8}, "structure": {"origin_choice": 2, "cell": {"a": 6.486, "c": 5.704}, "sites": [["Pt", "2a", 0.25, 0.25, 0], ["Sn", "8m", 0.0788, 0.9212, 0.2558]], "relaxed_in": "r²SCAN", "starting_structure": "a calculated one from the Alexandria database"}, "ground_state": {"method": "r²SCAN", "program": "dft", "energy_above_hull_meV_per_atom": 71, "magnetic_order": "none"}, "notes_on_the_results": {"notes": ["The plasma frequency is 4.88 eV in the ab plane and 5.17 along c, with a root mean square of 4.98. On their own k-mesh, these sums have 0.44 states per eV and atom at the Fermi level.", "The resistivity times λ is 15.8 × 10⁻¹⁶ Ω m² in the ab plane and 14.5 along c, with a harmonic mean of 15.3.", "The remaining notes are on the crystal's structure and ground state.", "Another structure of this formula, a measured one (COD 1522862) in space group Ccce, lies 28 meV per atom below the crystal."]}, "run_times": {"this_property": ["r²SCAN single point with band energies (10 atoms, 180 k-points, bands at 42 k-points): 17 s on 4 vCPUs (AMD EPYC).", "r²SCAN single point with band energies, 8 runs (10 atoms, 180 k-points): from 8 s (bands at 90 k-points) to 52 s (bands at 1,397 k-points) on 16 vCPUs (AMD EPYC), summing to 2.6 min.", "BoltzTraP2, band interpolation and Boltzmann transport, 5 runs (10 atoms): from 7 s (5 bands, 42 irreducible k-points) to 19 s (6 bands, 1,397 irreducible k-points) on 4 vCPUs (AMD EPYC), summing to 50 s.", "Together these used 47 vCPU-minutes."]}}